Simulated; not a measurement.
{"material": "bilayer ZrI₂", "family": "bilayers of layered halides, oxides and other crystals", "design": {"layer": "ZrI2"}, "joint": "bilayer ZrI₂", "method": "Two layers in vacuum, at 0 K, with their atoms and lattice relaxed in r²SCAN+rVV10 (PAW, 500 eV, and 700 eV for the lattice). They are also pressed up to 1.2 Å closer and relaxed again, and the lower minimum is kept. Stiffnesses are those between the layers' centres of mass, with each plane of atoms free to move as a whole, and that for shear is the mean of two directions. The parted layers keep the joint's lattice. Where a crystal has two unlike gaps that alternate, only one is calculated. Band gaps are found on a k-mesh, where any spin–orbit shift is r²SCAN's, and any shift to HSE06 is interpolated from a mesh that may be coarser. Energies and forces have no spin–orbit coupling or dipole correction. No other stacking, magnetic order or charge-density wave is sought.", "check_against_measurements": {"summary": "The gap was compared with those of 43 bulk crystals (Crystallography Open Database), 36 of them with halogens outermost. On the 40 that gave a value it was 0.02 Å too wide on average, and 0.11 Å off in a change between two of them, against 1.0 Å for predicting none. Only three had gaps under 2 Å, which came out about 0.16 Å too narrow, and without them the error is 0.09 Å against 0.46. All but one had at most 8 atoms in a layer's cell, as only half of the list does. The comparison leaves out hydroxides, which are unchecked, and five layers with pnictogens outermost that had been compared earlier, one of which was 1.1 Å wider than its bulk crystal. The stiffnesses were compared with 13 crystals' each, nearly all from a bulk crystal's elastic constants or vibrations, which needn't be a bilayer's. A change in the shear stiffness was off by a factor of 2.3, against 2.7 for predicting none, and one in the normal stiffness by a factor of 2.6, which is no better than predicting none. Without that same pnictogen the factors are 1.5 and 1.9. The work of separation is unchecked.", "properties": {"gap between the layers": {"bar": "met", "least_change_taken_as_resolved": "0.35 Å"}}, "failed": {"normal stiffness": "an error in a change of 0.96 in the logarithm, against a bar of 0.25 and 0.88 for predicting no change"}}, "start": "The layers began as they lie in a measured crystal, of space group 11 (the Crystallography Open Database's entry 1537359; Guthrie and Corbett, Journal of Solid State Chemistry 37, 256, 1981). Their gap began at 3.05 Å. Once relaxed, they were pressed 1.2 Å closer and relaxed again, which led to the same energy, within 0.002 J/m².", "spins": "The calculation has no spin polarisation, since parallel spins didn't lower the energy of one layer, as it began, by over 5 meV a cell.", "k_mesh": [14, 8], "values": {"normal_stiffness_GPa_per_nm": 41.0, "breathing_mode_per_cm": 22.8, "breathing_mode_share_of_rigid_motion": 1.0, "shear_stiffness_GPa_per_nm": 8.4, "shear_modes_per_cm": [8.3, 12.0], "gap_between_outermost_nuclei_angstrom": 3.115, "nearest_atoms": "I–I", "nearest_distance_angstrom": 4.12, "work_of_separation_J_per_m2": 0.24, "rigid_pull_angstrom_and_J_per_m2": [[-0.3615, 0.041], [-0.1815, 0.0086], [-0.0015, 0.0], [0.1785, 0.0058], [0.3585, 0.0196], [0.5385, 0.0373], [0.7185, 0.0563], [0.8985, 0.075], [1.0785, 0.0926]], "one_layer_as_it_lies_in_the_joint": {"method": "HSE06 plus r²SCAN's spin–orbit shift", "band_gap_eV": 0.89}, "bilayer": {"method": "HSE06 plus r²SCAN's spin–orbit shift", "band_gap_eV": 0.79}}, "structure_before_relaxing": {"lattice_angstrom": [[3.741, 0.0, 0.0], [0.0, 6.821, 0.0], [0.0, 0.0, 25.92]], "symbols": ["Zr", "Zr", "I", "I", "I", "I", "Zr", "I", "I", "Zr", "I", "I"], "positions_angstrom": [[2.806, 0.55, 9.199], [0.935, 4.798, 9.291], [2.806, 5.525, 11.434], [0.935, 2.14, 10.878], [2.806, 3.208, 7.611], [0.935, 6.644, 7.055], [2.806, 3.223, 16.73], [0.935, 4.806, 15.049], [2.806, 5.89, 18.304], [0.935, 0.652, 16.623], [2.806, 1.391, 14.489], [0.935, 2.484, 18.865]], "layer": [0, 0, 0, 0, 0, 0, 1, 1, 1, 1, 1, 1]}, "structure": {"lattice_angstrom": [[3.7498, 0.0, 0.0], [0.0, 6.8634, 0.0], [0.0, 0.0, 25.92]], "symbols": ["Zr", "Zr", "I", "I", "I", "I", "Zr", "I", "I", "Zr", "I", "I"], "positions_angstrom": [[2.812, 0.541, 9.156], [0.937, 4.838, 9.248], [2.812, 5.555, 11.403], [0.937, 2.149, 10.838], [2.812, 3.232, 7.564], [0.937, 6.684, 7.002], [2.812, 3.233, 16.767], [0.937, 4.836, 15.08], [2.812, 5.924, 18.353], [0.937, 0.667, 16.669], [2.812, 1.395, 14.517], [0.937, 2.511, 18.92]], "layer": [0, 0, 0, 0, 0, 0, 1, 1, 1, 1, 1, 1]}, "run_times": ["r²SCAN+rVV10 single points (6 atoms): 22 s on 4 vCPUs (AMD EPYC).", "r²SCAN+rVV10 single points (6 atoms): 48 s on 16 vCPUs (Intel Xeon).", "r²SCAN+rVV10 relaxation of the lattice in the DFT code, 2 runs (12 atoms): 176 to 444 s each on 16 vCPUs (AMD EPYC).", "r²SCAN+rVV10 relaxation (12 atoms): 38 s on 16 vCPUs (Intel Xeon).", "r²SCAN+rVV10 relaxation, 2 runs (6 atoms): 70 to 105 s each on 4 vCPUs (AMD EPYC).", "r²SCAN+rVV10 single points, 7 runs (12 atoms): 26 to 751 s each on 16 vCPUs (AMD EPYC, Intel Xeon).", "r²SCAN+rVV10 band edges, 4 runs (6 to 12 atoms): 8 to 33 s each on 16 vCPUs (AMD EPYC).", "r²SCAN spin–orbit band edges, 2 runs (6 to 12 atoms): 161 to 878 s each on 16 vCPUs (Intel Xeon).", "HSE06 band edges, 2 runs (6 to 12 atoms): 392 to 629 s each on 16 vCPUs (Intel Xeon)."]}